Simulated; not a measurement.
{"formula": "La2Ag", "space_group": "I4/mmm", "property": "electric field gradients and quadrupole couplings", "method": {"name": "r²SCAN", "program": "dft", "known_error": "In our tests on 74 crystals, none a known magnet or with a U, 83 quadrupole couplings lay typically 10% from the measured ones, but small ones can be far off, and in four salts with nearly degenerate d orbitals Fe's Mössbauer splittings were mostly 1.6 to 3 times too large."}, "notes": ["The gradients are for atoms at rest. Vzz is the tensor's principal value of largest size. A coupling is the size of eQVzz/h, for the isotope's tabulated quadrupole moment Q (Stone, IAEA, INDC(NDS)-0833, 2021).", "The gradients are those of the magnetic state, whose order, uneven filling of the orbitals or slight distortion can give a site a gradient or an asymmetry that the structure's symmetry forbids. Where it makes a site's atoms differ, the largest is given. An NQR line leaves out the hyperfine field of that order, which would split it.", "The remaining notes are on the crystal's structure and ground state.", "r²SCAN can give a metal moments that are too large, or that the real one lacks, and can choose the wrong order."], "caution": "Some of these results are doubtful; see the notes after them.", "values": {"sites": {"La": {"Vzz_1e21_V_per_m2": 2.19, "asymmetry": 0.0, "Vzz_axis": "along c", "isotope": "139La", "quadrupole_coupling_size_MHz": 10.9, "highest_NQR_line_MHz": 2.34}, "Ag": {"Vzz_1e21_V_per_m2": -3.98, "asymmetry": 0.0}}}, "structure": {"cell": {"a": 3.832, "c": 12.891}, "sites": [["La", "4e", 0, 0, 0.3548], ["Ag", "2a", 0, 0, 0]], "relaxed_in": "r²SCAN", "starting_structure": "a calculated one from the Alexandria database"}, "ground_state": {"method": "r²SCAN", "program": "dft", "energy_above_hull_meV_per_atom": 0, "magnetic_order": "ferromagnetic"}, "notes_on_the_results": {"notes": ["At Ag, a coarser mesh of k-points may change the gradient by up to a quarter, or by 0.04 × 10²¹ V/m² where it is small."]}, "run_times": {"this_property": ["r²SCAN single point with electric field gradients, 2 runs (3 atoms, spin-polarised): 21 s (3,969 k-points) and 54 s (10,800 k-points) on 16 vCPUs (AMD EPYC)."]}}